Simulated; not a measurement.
{"formula": "KLu3F10", "space_group": "P6_3mc", "property": "orbital make-up of the electronic states", "method": {"name": "r²SCAN, with Löwdin's projections of the states", "program": "our DFT code", "known_error": "In our tests on 61 crystals, our DFT code and VASP agreed within 0.05 eV on a centre and 1 point on a share nine times in ten, but another choice of orbitals often changes a share by 10 to 60% of itself, and typically moves a centre by 0.1 eV, or by 0.3 for an early metal's d and 0.7 for a metal's p."}, "notes": ["Our DFT code projects the states on free atoms' orbitals, made orthogonal by Löwdin's method, and our own script averages over energy, so counts and shares are approximate.", "A shell's centre is the mean energy of the middle 80% of its filled states, over all its element's atoms, and its marks are the means around their 10% and 90% points. Its count includes its share of the bonds, so a formally empty shell has one too.", "What a shell has below the lowest energy that is counted, as in the 2s bands of N, O and F, is left out, so its count can be short.", "Energies are from the valence-band top, and states are counted down to −12 eV, or −17 for K 3p. A shell may have gaps between its marks, so its centre is a mean and needn't be a level. Weight in a distant band can pull a mark far out, and the centre too.", "The shares of the highest filled and the lowest empty state are means over any states that are degenerate with them. Those within 0.3 eV can differ, since a flatter band nearby can outweigh that state.", "The d shell of Lu is wide enough to take in part of the neighbours' states, so its weight in the filled states can be too high.", "r²SCAN puts Lu's filled 4f levels too high, so their centre is too shallow, and their share of the highest filled states can be too high.", "These states are calculated without spin–orbit coupling, which would split Lu 4f.", "The remaining notes are on the crystal's structure and ground state.", "r²SCAN puts Lu's filled 4f levels above fluorine's 2p band, so a fluoride's gap can be too narrow in r²SCAN. In our tests two Lu fluorides' gaps lay 1.2 to 1.3 eV under those with Y in place of Lu, against 0.2 to 0.3 in HSE06.", "The gap of a halide in r²SCAN is typically 25 to 35% too narrow, by our tests."], "caution": "Some of these results are doubtful; see the notes after them.", "structure": {"cell": {"a": 8.019, "c": 13.106}, "sites": [["K", "2a", 0, 0, 0], ["K", "2b", "1/3", "2/3", 0.2482], ["Lu", "6c", 0.174, 0.826, 0.742], ["Lu", "6c", 0.4941, 0.5059, 0.5019], ["F", "2b", "1/3", "2/3", 0.4553], ["F", "2b", "1/3", "2/3", 0.7899], ["F", "6c", 0.1104, 0.8896, 0.2082], ["F", "6c", 0.1832, 0.8168, 0.5657], ["F", "6c", 0.222, 0.778, 0.0391], ["F", "6c", 0.4824, 0.5176, 0.6774], ["F", "12d", 0.0027, 0.3374, 0.8717]], "relaxed_in": "r²SCAN", "starting_structure": "a measured one from the Crystallography Open Database"}, "values": {"filled_shells": {"K 3p": {"electrons_per_atom": 6.0, "centre_eV": -9.83, "lower_mark_eV": -10.0, "upper_mark_eV": -9.7}, "Lu 5d": {"electrons_per_atom": 1.0, "centre_eV": -2.91, "lower_mark_eV": -3.8, "upper_mark_eV": -1.4}, "Lu 4f": {"electrons_per_atom": 14.0, "centre_eV": -0.37, "lower_mark_eV": -1.0, "upper_mark_eV": -0.1}, "F 2p": {"electrons_per_atom": 5.6, "centre_eV": -2.1, "lower_mark_eV": -3.5, "upper_mark_eV": -0.6}}, "shares_within_0.3_eV_of_the_valence_band_top_percent": {"Lu 4f": 77, "F 2p": 23}, "shares_within_0.3_eV_of_the_conduction_band_bottom_percent": {"Lu 5d": 28, "F 2p": 7, "the rest": 65}, "shares_of_the_highest_filled_state_percent": {"Lu 4f": 62, "F 2p": 37}, "shares_of_the_lowest_empty_state_percent": {"Lu 5d": 21, "F 2p": 5, "the rest": 74}}, "ground_state": {"method": "r²SCAN", "program": "our DFT code", "energy_above_hull_meV_per_atom": 0, "magnetic_order": "none"}, "notes_on_the_results": {"notes": ["The highest energy at which K 3p holds most of the states is −9.68 eV, and the next band begins 5.40 eV above that.", "The rest of the states lies in shells that aren't named, such as most elements' outer s, or in no orbital, as between the atoms. At the conduction-band bottom it is so large that the named shells are a poor description. Most metals' empty p shells aren't projected on, so their neighbours' counts and shares take in part of that weight."]}, "run_times": {"this_property": ["Our DFT code, r²SCAN single point with density of states (56 atoms, 48 k-points, 320-point k-mesh for the density of states): 5.1 min on 16 vCPUs (Intel Xeon)."]}}